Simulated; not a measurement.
{"formula": "LiInMo3O8", "space_group": "P3m1", "property": "point defect", "of": {"defect": "N on O's site", "site": ["O", "3d", 0.5007, 0.4993, 0.3174]}, "method": {"name": "r²SCAN supercell at one k-point, searched from several starting structures in PBEsol, relaxed in VASP, given its energies by single points in our DFT code, corrected for its size, and set against HSE06's band edges", "program": "VASP 6.6.1 for the supercells' structures, with our DFT code for their energies, our DFT code for the band edges and the permittivity, and pydefect 0.10.1 for the correction", "known_error": "Twenty-four acceptors' levels were 0.26 eV from measured ones on average, and mostly too deep; formation energies were 0.5 eV off for Schottky and Frenkel pairs, nearly all in halides, and a like calculation of neutral oxygen vacancies was 0.8 eV off. All those tests but the oxygen vacancies' had VASP's energies for the supercells, and not our DFT code's. The cells weren't relaxed again in our DFT code, which would usually change the energies only slightly. A capture's relaxation and emission peak are more sensitive to that."}, "notes": ["Only the nearest neighbours are listed, so longer bonds may be left out. In such a compound of Mo, HSE06's gap may be too wide as well as too narrow, and the levels' depths err with it. The edges' error also passes into the formation energies of charged states, and of those with a shallow or localised carrier.", "The remaining notes are on the crystal's structure and ground state.", "The gap in r²SCAN is typically 20 to 30% too narrow, by our tests."], "structure": {"cell": {"a": 5.737, "c": 5.02}, "sites": [["Li", "1a", 0, 0, 0], ["In", "1b", "1/3", "2/3", 0.0331], ["Mo", "3d", 0.813, 0.187, 0.555], ["O", "1a", 0, 0, 0.3604], ["O", "1c", "2/3", "1/3", 0.8352], ["O", "3d", 0.1587, 0.8413, 0.7795], ["O", "3d", 0.5007, 0.4993, 0.3174]], "relaxed_in": "r²SCAN", "starting_structure": "a calculated one from the Materials Project"}, "values": {"host_band_gap_eV": 2.68, "stable_charges": null, "transition_levels": [{"charges": "+1/0", "above_valence_band_eV": null, "below_conduction_band_eV": null}, {"charges": "0/-1", "above_valence_band_eV": null, "below_conduction_band_eV": null}], "formation_energy_with_fermi_level_at_valence_band_top_eV": {"+1": null, "0": 1.46, "-1": 2.59}, "formation_energy_with_fermi_level_in_mid_gap_eV": null, "growth_for_these_energies": {"favours_the_defect": "most", "chemical_potentials_from_elements_at_0_K_eV": {"N": -1.03, "O": -3.18}, "in_equilibrium_with": ["N₂ gas at 1000 K and 1 bar", "solid MoIn₄ from Alexandria", "solid Mo₅N₆ (structure by analogy)", "solid Li₁₁Mo₁₂O₂₄ from the Materials Project"]}, "unpaired_electrons": {"+1": null, "0": 1, "-1": 0}, "capture_of_a_carrier": {"charge_before": 0, "captures": "electron", "zero_phonon_line_eV": 1.55, "relaxation_energy_eV": 0.52, "mean_phonon_energy_meV": 66, "huang_rhys_factor": null, "classical_barrier_to_nonradiative_capture_eV": null, "emission_peak_if_radiative_eV": 1.03, "emission_width_at_300_K_eV": 0.47}}, "ground_state": {"method": "r²SCAN", "program": "our DFT code", "energy_above_hull_meV_per_atom": 0, "magnetic_order": "none"}, "notes_on_the_results": {"notes": ["Charges from +1 to −1 were calculated, in a supercell of 78 atoms whose images lie 9.9 Å apart. There, at one mean-value k-point, away from Γ, VASP relaxed ten defect structures with PBEsol, and then, with r²SCAN, the best at each charge that the defect held. A relaxation stops, often at its first step in the second functional, once it is predicted to gain under 4 meV more in the first or 8 meV in the second, and that gain is counted. One that runs out of steps may have up to 50 meV left. The size correction (after Kumagai and Oba) uses a static permittivity of 8.5 to 16.1 by axis. Of three sites it is on the one that is lowest at a charge of −1, by 0.46 and 0.89 eV in PBEsol. Its other charges were started only there, and on another site its levels may differ. Of the four sites that O has, only three were calculated.", "Aligned by the mean electrostatic potential, HSE06's valence-band top lies 0.56 eV below r²SCAN's, and its conduction-band bottom 0.39 eV above r²SCAN's, whose gap is 1.73 eV with the supercell's settings. Unless it is said below, a deep level stays put while those edges move, so its depth changes by that edge's shift.", "The formation energies and levels are from single points in our DFT code with r²SCAN, at the same k-point, on the structures that VASP relaxed: the perfect cell's and the defect's at charges of +1, 0 and −1, and also as the trapped hole distorts it. The elements' energies are our DFT code's too, as the chemical potentials are. The structures, the spins, the orbitals that decide which states count and the relaxation that follows a capture are VASP's. So are r²SCAN's own gap and band edges above, and the energy by which the perfect crystal traps a carrier, which therefore compares only roughly with the energies here.", "At a charge of −1, it has 2 Mo at 1.92 Å and 1 In at 2.14 Å, where O had 2 Mo at 1.96 Å and 1 In at 2.19 Å. At a charge of 0, with one unpaired electron and 73% of the atoms' spin on two Mo, it has 2 Mo at 1.92 Å and 1 In at 2.21 Å, where O had 2 Mo at 1.96 Å and 1 In at 2.19 Å. At a charge of +1, it has 2 Mo at 1.89 Å and 1 In at 2.31 Å, where O had 2 Mo at 1.96 Å and 1 In at 2.19 Å.", "At a charge of 0 the defect can capture an electron from the conduction-band bottom, which frees 1.55 eV. The atoms then move, by 1.1 amu^½ Å in mass-weighted distance, and give 0.52 eV to phonons, so the emission peaks at 1.03 eV. Of that relaxation, 0.17 eV is the correction for the cell's size, mostly for the ions' polarisation beyond it. The motion and its forces are only those within the cell. By the forces that set off that motion, the phonons' mean energy is 66 meV. That makes the band 0.44 eV wide at half its height in the cold, and 0.47 eV at 300 K. The classical barrier to capture and the Huang–Rhys factor are too sensitive to the small forces that were left on the initial structure to be given. Any error in HSE06's gap passes into these energies. Stiff modes rule the phonons' mean energy, so a Huang–Rhys factor made from it would be a lower bound. The electron is taken from its band's edge, though by this method it first traps itself in this crystal, by 0.31 eV, which would lower the zero-phonon line by as much. In our tests in GaN, this method's emission peaks were 0.15 to 0.9 eV too low.", "N₂ and O₂ are taken as no richer than at 1000 K and 1 bar, and all else is at 0 K. With the Fermi level less than 0.09 eV below the conduction-band bottom its energy is below zero, so it would form until it had pushed the Fermi level back.", "With two or more holes, this defect may have a lower structure than the search found, since the atoms around it can then bond or move in more ways than were tried. So the values that this is likeliest to change aren't given, and the others are for the structures that were found."]}, "run_times": {"this_property": ["Our DFT code, r²SCAN single point (13 atoms, 80 k-points): 7 s on 4 vCPUs (Intel Xeon).", "Our DFT code, HSE06 single point with band energies (13 atoms, 80 k-points, bands at 2 k-points): 38 s on 16 vCPUs (Intel Xeon).", "Our DFT code, r²SCAN single point with band energies (13 atoms, 150 k-points, bands at 4 k-points): 11 s on 4 vCPUs (Intel Xeon).", "Our DFT code, r²SCAN DFPT Γ-point phonons, permittivity and Born charges with their ground state (13 atoms, 150 k-points, further k-points of its own for the field's response): 49 s on 16 vCPUs (Intel Xeon).", "pydefect, finite-size charge corrections, 18 runs: 2 to 5 s each on 4 vCPUs, summing to 46 s.", "Our DFT code, r²SCAN single point, 5 runs (78 atoms, 1 k-point): from 20 s to 47 s (spin-polarised) on 4 vCPUs (Intel Xeon), summing to 2.3 min.", "Our DFT code, r²SCAN single point with band energies (13 atoms, 150 k-points, bands at 16 k-points): 16 s on 4 vCPUs (Intel Xeon).", "Its runs, timed or not, include those on the perfect crystal, and any on an element, but not those behind its hull of competing phases."]}}